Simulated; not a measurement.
{"formula": "Zn3O(SO4)2", "space_group": "P2_1/m", "property": "point defect", "of": {"defect": "Mg on Zn's site", "site": ["Zn", "2e", 0.1662, 0.25, 0.7778]}, "method": {"name": "DD-RSH-CAM supercell at one k-point, with the atoms held where r²SCAN left them after a search in PBEsol, and corrected for its size", "program": "VASP 6.6.1, with our DFT code for the band gap and the permittivities, and pydefect 0.10.1 for the correction"}, "notes": ["An electron that might trap itself beside it wasn't sought. Only the nearest neighbours are listed, so longer bonds may be left out.", "In our tests on nine oxides of Zn, Cd or main-group metals, DD-RSH-CAM's gap was always wider than the measured one, by 0.7 eV on average. So this gap may be too wide, and levels may lie nearer one edge or both than is given.", "The remaining notes are on the crystal's structure and ground state.", "The gap in r²SCAN is typically 20 to 30% too narrow, by our tests."], "caution": "Some of these results are doubtful; see the notes after them.", "values": {"host_band_gap_eV": 8.34, "stable_charges": null, "transition_levels": [{"charges": "+1/0", "above_valence_band_eV": null, "below_conduction_band_eV": null}]}, "structure": {"cell": {"a": 7.397, "b": 6.651, "c": 7.934, "beta": 117.83}, "sites": [["Zn", "2a", 0, 0, 0], ["Zn", "2e", 0.1662, 0.25, 0.7778], ["Zn", "2e", 0.3743, 0.25, 0.2572], ["S", "2e", 0.5556, 0.25, 0.7143], ["S", "2e", 0.8489, 0.25, 0.3], ["O", "2e", 0.1301, 0.25, 0.008], ["O", "2e", 0.3983, 0.25, 0.5135], ["O", "2e", 0.4529, 0.25, 0.8351], ["O", "2e", 0.6333, 0.25, 0.2556], ["O", "2e", 0.9775, 0.25, 0.506], ["O", "4f", 0.1085, 0.5698, 0.7869], ["O", "4f", 0.3108, 0.5703, 0.2422]], "relaxed_in": "r²SCAN", "starting_structure": "a measured one from the Crystallography Open Database"}, "ground_state": {"method": "r²SCAN", "program": "our DFT code", "energy_above_hull_meV_per_atom": 6, "magnetic_order": "none"}, "notes_on_the_results": {"notes": ["Charges from +2 to −2 were calculated, in a supercell of 84 atoms whose images lie 9.9 Å apart. There, at one mean-value k-point, away from Γ, VASP relaxed 17 defect structures with PBEsol, and then, with r²SCAN, the best at each charge that the defect held. A relaxation stops, often at its first step in the second functional, once it is predicted to gain under 4 meV more in the first or 8 meV in the second, and that gain is counted. One that runs out of steps may have up to 50 meV left. The size correction (after Kumagai and Oba) uses a static permittivity of 7.2 to 14.0 by axis. Of three sites it is on the one that is lowest at a charge of 0, by 0.00 and 0.12 eV in PBEsol. Its other charges were started only there, and on another site its levels may differ.", "VASP then ran DD-RSH-CAM on two of the defect's structures and on the perfect cell, with the atoms held. Those are the states that were stable in r²SCAN or might become so, and the hybrid hasn't tested any other charge. The valence-band top is the perfect cell's highest level, moved by r²SCAN's step from its k-point to the true top, and the gap of 8.3 eV is DD-RSH-CAM's by our DFT code. DD-RSH-CAM's share of exact exchange falls from 100% at short range to 36% at long range, which is the inverse of the crystal's electronic permittivity, and is half way between at 0.3 Å.", "The study in r²SCAN has these doubts. A hole traps itself beside it by 0.60 eV, and in the perfect crystal by 0.58 eV, so the defect hardly binds it, and the energy and levels at a charge of +1 aren't counted. The hybrid ran only on its structures, so a level beside a charge of +1 isn't settled here either.", "As the Fermi level rises through the gap, the defect's charge seems to go from +1 to 0. (+1/0) isn't settled, and came out 1.39 eV above the valence-band top and 6.96 eV below the conduction-band bottom. No negative state was found to be stable in the gap.", "Counting from the valence-band top, the study from r²SCAN's energies, in HSE06's gap of 5.6 eV, has (+1/0) at 0.60 eV. That puts (+1/0) 5.01 eV below HSE06's conduction-band bottom. That study's energy at a charge of +1 isn't plain r²SCAN's, whose self-interaction tends to spread a carrier. The trapped hole's energy is taken from its orbital, as calculated in the same structure without that carrier. Not all of that study's levels are settled.", "At a charge of 0, it has 5 O at 1.95 to 2.14 Å, where Zn had 5 O at 1.95 to 2.18 Å. At a charge of +1, with one unpaired electron and 90% of the atoms' spin on two O, it has 5 O at 1.94 to 2.19 Å, where Zn had 5 O at 1.95 to 2.18 Å.", "At a charge of +1, DD-RSH-CAM leaves a force of 2.2 eV/Å, net of any in the perfect cell, on an atom, so that state might gain up to some tenths of an eV by relaxing. With self-interaction taken out, the study in r²SCAN traps a hole 0.60 eV from the valence-band top, at a charge of +1. Methods can differ by half an eV or more on such a carrier, even on one structure."], "on_the_method": {"known_error": "This sort of defect wasn't checked systematically, but donors' levels deeper than 0.1 eV were 0.4 eV from measured ones on average, and anion vacancies' 0.2 eV."}}, "run_times": {"this_property": ["Our DFT code, r²SCAN DFPT permittivity and Born charges with their ground state (28 atoms, 36 k-points, further k-points of its own for the field's response): 20 s on 16 vCPUs (AMD EPYC).", "Our DFT code, RPA@r²SCAN dielectric matrix at one q-point with its ground state (28 atoms, 2 k-points, 1,440 empty bands, 150 eV screening cutoff): 44 s on 16 vCPUs (AMD EPYC).", "Our DFT code, DD-RSH-CAM single point (28 atoms, 20 k-points): 1.9 min on 16 vCPUs (AMD EPYC).", "Our DFT code, r²SCAN single point (28 atoms, 36 k-points): 11 s on 4 vCPUs (AMD EPYC).", "Our DFT code, HSE06 single point (28 atoms, 20 k-points): 59 s on 16 vCPUs (AMD EPYC).", "Our DFT code, r²SCAN single point with band energies (28 atoms, 64 k-points, bands at 4 k-points): 9 s on 16 vCPUs (AMD EPYC).", "Our DFT code, r²SCAN DFPT Γ-point phonons, permittivity and Born charges with their ground state (28 atoms, 36 k-points, further k-points of its own for the field's response): 91 s on 16 vCPUs (AMD EPYC).", "pydefect, finite-size charge corrections, 19 runs: 2 to 7 s each on 4 vCPUs (AMD EPYC), summing to 55 s.", "Its runs, timed or not, include those on the perfect crystal, and the semilocal search for the defect's structures."]}}